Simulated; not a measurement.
{"formula": "As4S4", "space_group": "C2/c", "property": "effective masses", "method": {"name": "r²SCAN+rVV10 without spin–orbit coupling or phonons, as the bare bands' conductivity masses, averaged over each edge's carriers at 300 K", "program": "The DFT code and BoltzTraP2 26.3.1", "known_error": "We have no test on crystals of molecules, whose masses depend strongly on the functional, and whose real carriers often hop as small polarons."}, "notes": ["A carrier's mass is the harmonic mean over directions.", "The distance to the next band is the least at one k-point, among the states within 0.1 eV of the edge.", "Coordinates of k are in the reciprocal axes of the conventional cell."], "caution": "The crystal's structure or ground state is in some doubt; see the notes after the results.", "values": {"electron_mass_mₑ": 1.2, "electron_masses_by_direction_mₑ": {"at 20° from c": 0.88, "along b": 0.98, "at 14° from [101]": 2.5}, "electron_density_of_states_mass_mₑ": 3.4, "effective_density_of_conduction_states_at_300_K_per_cm3": 1.6e+20, "conduction_bottom_at": "near k = (0.65, 0, −0.56)", "distance_to_the_next_conduction_band_eV": 0.0, "hole_mass_mₑ": 1.1, "hole_masses_by_direction_mₑ": {"at 15° from [101]": 0.71, "along b": 1.0, "at 8° from [10−1]": 2.5}, "hole_density_of_states_mass_mₑ": 1.1, "effective_density_of_valence_states_at_300_K_per_cm3": 2.9e+19, "valence_top_at": "Γ", "distance_to_the_next_valence_band_eV": 0.1}, "structure": {"cell": {"a": 9.956, "b": 9.287, "c": 8.893, "beta": 102.72}, "sites": [["As", "8f", 0.0027, 0.2048, 0.4462], ["As", "8f", 0.1622, 0.4038, 0.3735], ["S", "4e", 0, 0.0528, 0.25], ["S", "4e", 0, 0.5564, 0.25], ["S", "8f", 0.2015, 0.3047, 0.1587]], "relaxed_in": "r²SCAN+rVV10", "starting_structure": "a measured one from the Crystallography Open Database"}, "ground_state": {"method": "r²SCAN+rVV10", "program": "dft", "energy_above_hull_meV_per_atom": 0, "magnetic_order": "none"}, "notes_on_the_results": {"notes": ["The remaining notes are on the crystal's structure and ground state.", "In our tests on crystals of molecules, so narrow a gap in r²SCAN+rVV10 was typically 25 to 40% narrower than HSE06's, which may itself be too narrow."]}, "run_times": {"this_property": ["r²SCAN+rVV10 single point with band energies, 6 runs (16 atoms, 24 k-points): from 8 s (bands at 44 k-points) to 44 s (bands at 320 k-points) on 16 vCPUs (AMD EPYC), summing to 2.7 min.", "r²SCAN+rVV10 single point with band energies (16 atoms, 24 k-points, bands at 1 k-point): 11 s on 4 vCPUs (AMD EPYC).", "BoltzTraP2, band interpolation and Boltzmann transport (16 atoms, 7 bands, 812 irreducible k-points): 26 s on 4 vCPUs (AMD EPYC).", "Together these used 46 vCPU-minutes."]}}